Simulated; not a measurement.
{"material": "amorphous Hf₃₁Y₂₆Al₂₄La₁₉ oxide", "family": "amorphous high-κ oxides", "design": {"base": "Hf", "second": "La", "second_percent": 19, "third": "Al", "third_percent": 24, "fourth": "Y", "fourth_percent": 26, "nitrogen": 0}, "nominal_atomic_percent": {"Al": 9.04, "Hf": 11.68, "La": 7.16, "O": 62.34, "Y": 9.79}, "method": "The learned potential PET-MAD-S 1.6 cooled 6 melts of about 100 atoms (starting temperature 3900 to 4500 K) at 87 to 98 K/ps, with its pressure corrected to DFT's, to 45% of their starting temperature, and then to 300 K in a few ps. r²SCAN+rVV10 then relaxed each glass's atoms and volume at 0 K. Springs kept the hot anions from pairing. So fast a quench leaves more disorder than a real glass has, and the composition may really crystallise or unmix. VASP then calculated the cells in r²SCAN+rVV10 at one k-point, without spin. A cell counts as relaxed if no force is over 0.15 eV/Å. A learned potential proposes how the ions follow a strain or a field, and directions in which it slides are pinned. That can leave one cell's modulus a fifth too high. The moduli are Voigt's averages, an upper bound. Neighbours are counted within 1.32 times the cation's usual distance to its three nearest anions, and their means are over the cations. The mean bond length averages each kind of bond's median. The formation energy is from the elements' crystals and molecules, whose runs had their own cutoff and k-meshes, with no correction. The electrons' responses are plain r²SCAN's. The spectrum is of independent electrons on a finer mesh, with the empty bands raised by HSE06's shift. Tauc's line is fitted where α is 30,000 to 200,000 per cm, and no gap is given where it ends well below the cells' lowest transitions. The index is at 633 nm, from ε∞ in a finite field, with that spectrum's dispersion.", "check_against_measurements": {"summary": "Against measurements on dense films and bulk glasses of oxides and oxynitrides, this method's mean error, and its root-mean-square error in a change, were: density 1% low and 5% (45 cases); Young's modulus 18% low and 21% (29 cases); index 1% high and 3% (34 cases); dielectric constant κ 3% low and 37% (76 cases); Tauc gap 13% low and 23% (31 cases, and 1 with no value). Over amorphous materials of all sorts, they were 1% high and 2% for 50 bond lengths, and 1% high and 13% for 53 coordination numbers. No formation energy or thermal conductivity was compared.", "properties": {"density": {"bar": "met", "least_change_taken_as_resolved": "12%"}, "Young's modulus": {"bar": "missed, with an error in a change of 21% (23% among films), against a bar of 11% and 64% for predicting no change", "least_change_taken_as_resolved": "26%"}, "refractive index": {"bar": "missed, with an error in a change of 4.1% among films, against a bar of 3.5% and 19% for predicting no change", "least_change_taken_as_resolved": "7%"}, "dielectric constant κ": {"bar": "missed, with an error in a change of 37% (45% among films), against a bar of 15% and 90% for predicting no change", "least_change_taken_as_resolved": "57%"}, "Tauc gap": {"bar": "missed, with an error in a change of 23%, against a bar of 9% and 39% for predicting no change", "least_change_taken_as_resolved": "26%"}, "mean bond length": {"bar": "missed, with an error in a change of 2.7% among films, against a bar of 2% and 22% for predicting no change", "least_change_taken_as_resolved": "4%"}, "mean coordination number": {"bar": "missed, with an error in a change of 13% (15% among films), against a bar of 10% and 69% for predicting no change", "least_change_taken_as_resolved": "17%"}}}, "density_g_per_cm3": {"mean": 6.379, "standard_error": 0.062, "cells": 6}, "youngs_modulus_gpa": {"mean": 118.406, "standard_error": 4.408, "cells": 6}, "refractive_index": {"mean": 1.968, "standard_error": 0.012, "cells": 4}, "static_dielectric_constant": {"mean": 16.963, "standard_error": 0.885, "cells": 4}, "tauc_gap_ev": {"mean": 5.524, "standard_error": 0.05, "cells": 4}, "mean_coordination": {"mean": 5.991, "standard_error": 0.063, "cells": 6}, "mean_bond_length_angstrom": {"mean": 2.191, "standard_error": 0.003, "cells": 6}, "formation_energy_ev_per_atom": {"mean": -3.663, "standard_error": 0.005, "cells": 6}, "reuss_lower_bound_on_youngs_modulus_gpa": 111.253, "neighbours": {"Al": {"O": {"number": 4.463, "median_distance_angstrom": 1.798}}, "Hf": {"O": {"number": 6.029, "median_distance_angstrom": 2.085}}, "La": {"O": {"number": 7.14, "median_distance_angstrom": 2.505}}, "O": {"Al": {"number": 0.644, "median_distance_angstrom": 1.798}, "Hf": {"number": 1.128, "median_distance_angstrom": 2.085}, "La": {"number": 0.821, "median_distance_angstrom": 2.505}, "Y": {"number": 1.027, "median_distance_angstrom": 2.302}}, "Y": {"O": {"number": 6.508, "median_distance_angstrom": 2.302}}}, "spectrum": {"note": "Near and below the gap it includes the defect states that so fast a quench leaves.", "photon_energy_ev": [4.5, 5.0, 5.5, 6.0, 6.5, 7.0, 7.5, 8.0, 8.5], "epsilon_2": [0.0, 0.003, 0.044, 0.269, 0.914, 2.084, 3.259, 3.99, 4.403]}, "notes_on_the_results": {"remarks": ["HSE06's highest filled and lowest empty levels at Γ, which may be a defect's, lie 5.00, 4.97, 5.28, 4.97 eV apart in the cells. It puts the six levels on each side of the gap 1.15 eV further apart, on average, than r²SCAN does.", "Tauc's line is fitted to the cells' mean r²SCAN spectrum of independent electrons, raised by that much, where α is 30,000 to 200,000 cm⁻¹. α first reaches 10,000 cm⁻¹ at 5.65 eV and 100,000 cm⁻¹ at 6.45 eV.", "The cells' own indices are 1.973, 1.981, 1.984, 1.933, and those cells' mean density is 6.397 g/cm³."]}, "run_times": ["melt and quench on the learned potential PET-MAD-S 1.6 (with VASP's single points, to correct its pressure), 6 runs (98 to 101 atoms): 7,845 to 11,096 s each on 4 vCPUs (AMD EPYC, Intel Xeon).", "r²SCAN+rVV10 relaxation in VASP, 6 runs (98 to 101 atoms): 435 to 1,656 s each on 16 vCPUs (AMD EPYC, Intel Xeon).", "r²SCAN response to a field in VASP, 4 runs (98 to 101 atoms): 2,580 to 3,026 s each on 16 vCPUs (AMD EPYC).", "r²SCAN+rVV10 force constants in VASP, 4 runs (98 to 101 atoms): 740 to 1,768 s each on 16 vCPUs (AMD EPYC, Intel Xeon).", "r²SCAN+rVV10 elastic constants in VASP, 6 runs (98 to 101 atoms): 990 to 2,088 s each on 16 vCPUs (AMD EPYC, Intel Xeon).", "HSE06 levels in VASP, 4 runs (98 to 101 atoms): 314 to 456 s each on 16 vCPUs (AMD EPYC, Intel Xeon).", "r²SCAN optical spectrum in VASP, 4 runs (98 to 101 atoms): 1,057 to 1,265 s each on 16 vCPUs (AMD EPYC, Intel Xeon)."]}